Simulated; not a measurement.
{"formula": "ScNi4Ag", "space_group": "F-43m", "property": "orbital make-up of the electronic states", "method": {"name": "r²SCAN, with Löwdin's projections of the states", "program": "our DFT code", "known_error": "In our tests on 61 crystals, our DFT code and VASP agreed within 0.05 eV on a centre and 1 point on a share nine times in ten, but another choice of orbitals often changes a share by 10 to 60% of itself, and typically moves a centre by 0.1 eV, or by 0.3 for an early metal's d and 0.7 for a metal's p."}, "notes": ["Our DFT code projects the states on free atoms' orbitals, made orthogonal by Löwdin's method, and our own script averages over energy, so counts and shares are approximate.", "A shell's centre is the mean energy of the middle 80% of its filled states, over all its element's atoms, and its marks are the means around their 10% and 90% points. Its count includes its share of the bonds, so a formally empty shell has one too.", "Energies are from the Fermi level, and states are counted down to −12 eV, or −17 for Sc 3d. A shell may have gaps between its marks, so its centre is a mean and needn't be a level. Weight in a distant band can pull a mark far out, and the centre too.", "Densities of states are of both spins, and are converged to about 5%, except beside narrow peaks and in dips. Those at the Fermi level are averaged over about 0.1 eV, so beside a steep edge they take in its tail.", "The rest of the states lies in shells that aren't named, such as most elements' outer s, or in no orbital, as between the atoms. Most metals' empty p shells aren't projected on, so their neighbours' counts and shares take in part of that weight.", "The d shell of Sc is wide enough to take in part of the neighbours' states, so its weight in the filled states and at the Fermi level can be too high."], "caution": "The crystal's structure or ground state is in some doubt; see the notes after the results.", "structure": {"cell": {"a": 6.771}, "sites": [["Sc", "4a", 0, 0, 0], ["Ni", "16e", 0.6247, 0.6247, 0.6247], ["Ag", "4c", 0.25, 0.25, 0.25]], "relaxed_in": "r²SCAN", "starting_structure": "a calculated one from the Open Quantum Materials Database"}, "values": {"filled_shells": {"Sc 3d": {"electrons_per_atom": 2.0, "centre_eV": -2.29, "lower_mark_eV": -5.2, "upper_mark_eV": -0.4}, "Ni 3d": {"electrons_per_atom": 8.9, "centre_eV": -1.84, "lower_mark_eV": -3.5, "upper_mark_eV": -0.5}, "Ag 4d": {"electrons_per_atom": 9.8, "centre_eV": -5.05, "lower_mark_eV": -5.6, "upper_mark_eV": -3.0}}, "states_at_the_fermi_level_per_eV_per_atom": 0.79, "mean_states_per_eV_per_atom_in_ranges_from_the_fermi_level": {"−1.5 to 0 eV": 1.9, "−0.3 to 0 eV": 0.93, "0 to 0.3 eV": 0.62, "0 to 1.5 eV": 0.54}, "shares_at_the_fermi_level_percent": {"Ni 3d": 74, "Sc 3d": 11, "Ag 4d": 1, "the rest": 14}, "states_at_the_fermi_level_per_eV_per_atom_of_its_element": {"Sc 3d": 0.54, "Ni 3d": 0.87, "Ag 4d": 0.038}}, "ground_state": {"method": "r²SCAN", "program": "our DFT code", "energy_above_hull_meV_per_atom": 1, "magnetic_order": "ferromagnetic"}, "notes_on_the_results": {"notes": ["Within 1.5 eV of the Fermi level the density of states, per eV and atom and averaged over about 0.1 eV, is highest (3.19) at −1.05 eV. It stays above half of that from −1.63 to −0.48 eV, which reaches beyond those 1.5 eV. Within 1.5 eV of the Fermi level it is lowest (0.43) at +0.35 eV.", "The remaining notes are on the crystal's structure and ground state.", "DFT often gives a metal weak moments that the real one lacks, so this one's may not be real."]}, "run_times": {"this_property": ["Our DFT code, r²SCAN single point with density of states (6 atoms, 9×9×9 k-mesh, 17×17×17 k-mesh for the density of states, spin-polarised): 71 s on 4 vCPUs (AMD EPYC)."]}}